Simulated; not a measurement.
{"formula": "Ca2BiNbO6", "space_group": "Cmc2_1", "property": "refractive index and optical absorption", "method": {"name": "r²SCAN by independent particles, moved to HSE06's gap, without excitons, local fields, phonons or spin–orbit coupling", "program": "dft", "known_error": "In our tests on 54 crystals with direct gaps over 1.2 eV, it missed the refractive index measured below the gap by 3% on average, while Abbe numbers were about a quarter too high, and absorption near the edge was often only half the measured."}, "notes": ["If p, d or f levels of Bi form a band edge, spin–orbit coupling mixes them, which can brighten a weak or forbidden transition, though not one that parity forbids, and can shrink the spread between polarisations.", "The onsets share the error of HSE06's gap. In our tests on 35 oxides of early transition metals to which it gave over 4 eV, HSE06's gap was always wider than the measured one, mostly an edge of absorption, by 1.0 eV on average.", "Coordinates of k are in the reciprocal axes of the conventional cell.", "The remaining notes are on the crystal's structure and ground state.", "With spin–orbit coupling a gap in r²SCAN is usually too narrow, so it needn't be nearer the real one than the gap without."], "caution": "Some of these results are doubtful; see the notes after them.", "values": {"refractive_index_at_long_wavelengths": 1.99, "electronic_permittivity": 3.98, "refractive_index_at_589_nm": 2.04, "refractive_index_at_589_nm_by_polarisation": {"along a": 2.04, "along b": 1.99, "along c": 2.09}, "birefringence_at_long_wavelengths": 0.094, "birefringence_at_589_nm": 0.103, "abbe_number": 30, "onset_of_direct_absorption_at_1_per_μm_eV": 4.92, "onset_above_band_gap_eV": 0.58, "onset_of_direct_absorption_at_10_per_μm_eV": 5.29, "direct_absorption_at_589_nm_per_μm": 0, "efficiency_of_an_ideal_solar_cell_0.5_μm_thick_by_direct_absorption_percent": 0.0}, "structure": {"cell": {"a": 8.998, "b": 12.129, "c": 5.645}, "sites": [["Ca", "8b", 0.197, 0.1044, 0], ["Bi", "4a", 0, 0.4127, 0.0168], ["Nb", "4a", 0, 0.186, 0.4606], ["O", "4a", 0, 0.0499, 0.3107], ["O", "4a", 0, 0.1849, 0.7907], ["O", "8b", 0.1518, 0.4943, 0.7553], ["O", "8b", 0.1643, 0.2528, 0.3299]], "relaxed_in": "r²SCAN", "starting_structure": "a calculated one from the Open Quantum Materials Database"}, "ground_state": {"method": "r²SCAN", "program": "dft", "energy_above_hull_meV_per_atom": 40, "magnetic_order": "none"}, "notes_on_the_results": {"notes": ["Every transition is moved up by 0.69 eV, which makes the least direct gap 4.36 eV, as in HSE06. The band gap in HSE06 is 4.33 eV, and without phonons nothing is absorbed between the two.", "The transition across r²SCAN's least direct gap, at the zone-boundary point k = (0.5, 0.5, 0), is forbidden or nearly so: its Kane energy 2|p|²/m is under 0.01 eV. The first transition at that point whose mean Kane energy is 1 eV or more lies 0.59 eV higher.", "Direct absorption that is under 1 per μm, but can still matter in a thick piece, begins at the least direct gap of 4.36 eV.", "Some polarisation reaches 1 per μm at 4.90 eV, and at 5.22 eV all of them do, a spread of 0.32 eV. By axis, it is first reached at 5.20 eV along a, 5.22 eV along b and 4.90 eV along c.", "Up to 11 eV, the mean ε₂, smoothed, has peaks of 6.5 at 7.4 eV and 6.2 at 8.7 eV.", "Spin–orbit coupling, which is left out, narrows the least direct gap by 0.41 eV, and may move the onsets by as much.", "The remaining notes are on the crystal's structure and ground state.", "Without spin–orbit coupling, a wide gap in r²SCAN of an oxide of Bi is typically within about 10% of the measured edge of absorption."]}, "run_times": {"this_property": ["HSE06 single point with band energies (20 atoms, 36 k-points, bands at 3 k-points): 41 s on 16 vCPUs (AMD EPYC).", "r²SCAN single point with independent-particle optics, 2 runs (20 atoms, 75 k-points): 41 s (1 k-point for the optics, 67 empty bands) and 9.5 min (95 empty bands) on 4 vCPUs (AMD EPYC).", "Together these used 52 vCPU-minutes."]}}